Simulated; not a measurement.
{"formula": "Nb2Al", "space_group": "P4_2/mnm", "property": "core-level shift in X-ray photoemission", "of": {"line": "Al 2p", "reference": "aluminium, in space group 225"}, "method": {"name": "r²SCAN without spin–orbit coupling, with a core electron lifted to the Fermi level on one atom in a supercell of 60 atoms, and the valence electrons relaxed (ΔSCF). Our own script subtracts the reference crystal's result", "program": "VASP 6.6.1", "known_error": "In our tests on 43 lines of metals it missed the measured shifts by 0.3 eV on average, and Pd's and Pt's in intermetallics were about 0.6 too high."}, "notes": ["The sites of Al are numbered as the structure lists them, and a value without a site is the mean over its atoms.", "A positive shift is a higher binding energy than the reference's. The initial-state part is from the level's depth in the ground state, and the screening part is positive where the hole is screened less well than in the reference. Satellites, vibrations and surfaces are left out.", "The level's depth is from the crystal's own cell, and the screening part from two runs of the supercell with the same settings, with the hole and without. There the hole's atom is a species of its own, and the others may have softer PAW files.", "The reference was calculated at its measured structure."], "values": {"binding_energy_from_the_fermi_level_eV": 71.52, "binding_energy_shift_eV": -1.18, "initial_state_part_eV": -1.51, "screening_part_eV": 0.33, "binding_energy_from_the_fermi_level_by_site_eV": {"Al1": 71.74, "Al2": 71.46}, "binding_energy_shift_by_site_eV": {"Al1": -0.96, "Al2": -1.24}, "initial_state_part_by_site_eV": {"Al1": -1.28, "Al2": -1.57}, "screening_part_by_site_eV": {"Al1": 0.32, "Al2": 0.33}, "counted_from": "the Fermi level", "reference_counted_from": "the Fermi level"}, "structure": {"cell": {"a": 9.968, "c": 5.16}, "sites": [["Nb", "4f", 0.3961, 0.3961, 0], ["Nb", "8i", 0.1273, 0.465, 0], ["Nb", "8j", 0.1814, 0.1814, 0.2528], ["Al", "2a", 0, 0, 0], ["Al", "8i", 0.0669, 0.739, 0]], "relaxed_in": "r²SCAN", "starting_structure": "a calculated one from the Materials Project"}, "ground_state": {"method": "r²SCAN", "program": "our DFT code", "energy_above_hull_meV_per_atom": 0, "magnetic_order": "none"}, "run_times": {"this_property": ["VASP, r²SCAN ground state with its core levels, 2 runs: 12 s (1 atom, 23×23×23 k-mesh) and 10 min (30 atoms, 180 k-points) on 16 vCPUs (AMD EPYC).", "VASP, r²SCAN ΔSCF core-level binding energy from a ground state and a core-hole run, 3 runs: from 77 s (27 atoms, 4×4×4 k-mesh) to 21 min (60 atoms, 3×3×3 k-mesh) on 16 vCPUs (AMD EPYC), summing to 39 min.", "Together these used 13 vCPU-hours.", "Its runs, timed or not, include those on its reference."]}}